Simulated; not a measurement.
{"formula": "InGaSnF6", "space_group": "P3m1", "property": "piezoelectric response", "method": {"name": "r²SCAN+rVV10, from the Berry phases and stresses of strained cells, the Born charges and the vibrations at Γ, at 0 K, with the response to a field in r²SCAN", "program": "dft", "known_error": "In our tests of r²SCAN on three crystals like wurtzite, d₃₃ was 2 to 20% from the measured one, and a soft crystal's coefficients, or those whose electrons' and atoms' parts largely cancel, can be much further off."}, "notes": ["The values leave out spin–orbit coupling.", "The remaining notes are on the crystal's structure and ground state.", "The gap of a halide in r²SCAN+rVV10 is typically 25 to 35% too narrow, by our tests."], "caution": "Some of these results are doubtful; see the notes after them.", "values": {"largest_longitudinal_e_C_per_m2": null, "largest_longitudinal_d_pC_per_N": null, "largest_shear_d_pC_per_N": null, "size_of_hydrostatic_d_pC_per_N": null, "largest_longitudinal_g_mV_m_per_N": null, "largest_thickness_coupling_k2_percent": null, "largest_shear_thickness_coupling_k2_percent": null, "largest_clamped_film_e31f_C_per_m2": null, "largest_harvesting_figure_GPa": null, "e_C_per_m2": null, "d_pC_per_N": null}, "structure": {"cell": {"a": 5.692, "c": 4.987}, "sites": [["In", "1a", 0, 0, 0], ["Ga", "1b", "1/3", "2/3", 0.4426], ["Sn", "1c", "2/3", "1/3", 0.5212], ["F", "3d", 0.174, 0.826, 0.6454], ["F", "3d", 0.4981, 0.5019, 0.2327]], "relaxed_in": "r²SCAN+rVV10", "starting_structure": "a calculated one from the Alexandria database"}, "ground_state": {"method": "r²SCAN+rVV10", "program": "dft", "energy_above_hull_meV_per_atom": 80, "magnetic_order": "none"}, "notes_on_the_results": {"notes": ["No reliable coefficients were found. The lowest vibration at Γ has a frequency of 24i cm⁻¹, which is within its error of zero, so the calculation can't tell whether the crystal would distort. That vibration's kinetic energy is 69% F and 28% Sn.", "The remaining notes are on the crystal's structure and ground state.", "The crystal's relaxation began in space group P3 with 9 atoms in the primitive cell, and ended within 0.03 Å of the higher symmetry of space group P3m1."]}, "run_times": {"this_property": ["r²SCAN+rVV10 finite-difference Γ-point phonons with their ground state (9 atoms, 80 k-points): 32 s on 16 vCPUs (Intel Xeon).", "r²SCAN DFPT permittivity and Born charges with their ground state (9 atoms, 80 k-points, further k-points of its own for the field's response): 10 s on 16 vCPUs (AMD EPYC).", "Together these used 11 vCPU-minutes."]}}